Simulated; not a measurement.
{"formula": "BaAgSeF", "space_group": "P4/nmm", "property": "refractive index and optical absorption", "method": {"name": "r²SCAN by independent particles, moved to HSE06's gap, without excitons, local fields, phonons or spin–orbit coupling", "program": "dft", "known_error": "In our tests on 54 crystals with direct gaps over 1.2 eV, it missed the refractive index measured below the gap by 3% on average, while Abbe numbers were about a quarter too high, and absorption near the edge was often only half the measured."}, "notes": ["The onsets share the error of HSE06's gap. In our tests on 80 compounds of Cu or Ag, HSE06 missed the measured gap by 0.35 eV on average, and was usually too narrow.", "The remaining notes are on the crystal's structure and ground state.", "r²SCAN puts Cu's and Ag's filled d levels too high, so such a compound's gap is typically 0.6 to 1.1 eV too narrow, and can close."], "caution": "Some of these results are doubtful; see the notes after them.", "values": {"refractive_index_at_long_wavelengths": 2.28, "electronic_permittivity": 5.22, "refractive_index_at_589_nm": 2.46, "refractive_index_at_589_nm_by_polarisation": {"across c": 2.49, "along c": 2.39}, "birefringence_at_long_wavelengths": 0.046, "birefringence_at_589_nm": 0.108, "abbe_number": null, "onset_of_direct_absorption_at_1_per_μm_eV": 2.3, "onset_above_band_gap_eV": 0.04, "onset_of_direct_absorption_at_10_per_μm_eV": 3.57, "direct_absorption_at_589_nm_per_μm": 0, "efficiency_of_an_ideal_solar_cell_0.5_μm_thick_by_direct_absorption_percent": 15.6}, "structure": {"origin_choice": 2, "cell": {"a": 4.354, "c": 9.489}, "sites": [["Ag", "2a", 0.75, 0.25, 0], ["Ba", "2c", 0.25, 0.25, 0.3411], ["Se", "2c", 0.25, 0.25, 0.8185], ["F", "2b", 0.75, 0.25, 0.5]], "relaxed_in": "r²SCAN", "starting_structure": "a calculated one from the Materials Project"}, "ground_state": {"method": "r²SCAN", "program": "dft", "energy_above_hull_meV_per_atom": 0, "magnetic_order": "none"}, "notes_on_the_results": {"notes": ["Every transition is moved up by 0.52 eV, which makes the least direct gap 2.27 eV, as in HSE06. That is also its band gap.", "The transition across r²SCAN's least direct gap, at Γ, is allowed: its Kane energy 2|p|²/m is 2.2 eV, as a mean over polarisations (3.3 across c and 0.00 along c). That is summed over the 2 transitions within about 0.03 eV of the lowest.", "Some polarisation reaches 1 per μm at 2.29 eV, and at 3.08 eV all of them do, a spread of 0.80 eV. By axis, it is first reached at 2.29 eV across c and 3.08 eV along c.", "Up to 9 eV, the mean ε₂, smoothed, has peaks of 7.2 at 5.3 eV, 6.8 at 6.5 eV and 7.3 at 7.5 eV.", "The mean index rises by 0.1493 from 656 to 486 nm, for an Abbe number of 9.8, which doesn't count, since the crystal absorbs at or near those wavelengths.", "Sunlight (AM1.5G) offers 9.5 mA/cm² above the band gap of 2.27 eV, of which a film 500 nm thick on a mirror, with no reflection at its front, absorbs 8.6. With only the radiative loss of a perfect absorber with that gap, a film's efficiency would be 15.6%.", "Spin–orbit coupling, which is left out, narrows the band gap by 0.08 eV, and may move the onsets by as much."]}, "run_times": {"this_property": ["HSE06 single point (8 atoms, 64 k-points): 13 s on 16 vCPUs (AMD EPYC).", "r²SCAN single point with independent-particle optics, 2 runs (8 atoms, 100 k-points): 13 s (1 k-point for the optics, 24 empty bands) and 63 s (45 empty bands) on 4 vCPUs (AMD EPYC).", "Together these used 8.5 vCPU-minutes."]}}